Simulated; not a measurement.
{"formula": "Ba4MgSbO8", "space_group": "Cmmm", "property": "electric field gradients and quadrupole couplings", "method": {"name": "r²SCAN", "program": "dft", "known_error": "These runs use the DFT code's usual PAW data, as the ground state did."}, "notes": ["The gradients are for atoms at rest. Vzz is the tensor's principal value of largest size. A coupling is the size of eQVzz/h, for the isotope's tabulated quadrupole moment Q (Stone, IAEA, INDC(NDS)-0833, 2021). A site's number counts its element's sites in the structure's order.", "Spin–orbit coupling is left out, which can move the gradients at and beside Sb. In our tests it moved some heavy elements' by next to nothing, and Bi's in Bi₂Se₃ by over half.", "The gradients are those of the magnetic state, whose order, uneven filling of the orbitals or slight distortion can give a site a gradient or an asymmetry that the structure's symmetry forbids. Where it makes a site's atoms differ, the largest is given. An NQR line leaves out the hyperfine field of that order, which would split it.", "The remaining notes are on the crystal's structure and ground state.", "r²SCAN can give a metal moments that are too large, or that the real one lacks, and can choose the wrong order."], "caution": "Some of these results are doubtful; see the notes after them.", "structure": {"cell": {"a": 5.746, "b": 13.477, "c": 5.794}, "sites": [["Ba", "4i", 0, 0.358, 0], ["Ba", "4j", 0, 0.1435, 0.5], ["Mg", "2a", 0, 0, 0], ["Sb", "2c", 0.5, 0, 0.5], ["O", "4i", 0, 0.1592, 0], ["O", "4j", 0, 0.3494, 0.5], ["O", "8o", 0.2559, 0, 0.257]], "relaxed_in": "r²SCAN", "starting_structure": "a guess, made by putting other elements into another crystal's structure, and relaxing or resizing it with learned potentials"}, "values": {"sites": {"Ba1": {"Vzz_1e21_V_per_m2": 9.62, "asymmetry": 0.89, "isotope": "137Ba", "quadrupole_coupling_size_MHz": 54.9, "highest_NQR_line_MHz": 30.9}, "Ba2": {"Vzz_1e21_V_per_m2": 0.91, "asymmetry": 0.56, "isotope": "137Ba", "quadrupole_coupling_size_MHz": 5.19, "highest_NQR_line_MHz": 2.73}, "Mg": {"Vzz_1e21_V_per_m2": -0.46, "asymmetry": 0.35, "isotope": "25Mg", "quadrupole_coupling_size_MHz": 2.2, "highest_NQR_line_MHz": 0.644}, "Sb": {"Vzz_1e21_V_per_m2": 1.28, "asymmetry": 0.34, "Vzz_axis": "along b (towards a neighbouring O)", "isotope": "121Sb", "quadrupole_coupling_size_MHz": 16.8, "highest_NQR_line_MHz": 4.93}, "O1": {"Vzz_1e21_V_per_m2": 11.4, "asymmetry": 0.01, "isotope": "17O", "quadrupole_coupling_size_MHz": 7.05, "highest_NQR_line_MHz": 2.11}, "O2": {"Vzz_1e21_V_per_m2": 7.17, "asymmetry": 0.07, "isotope": "17O", "quadrupole_coupling_size_MHz": 4.44, "highest_NQR_line_MHz": 1.33}, "O3": {"Vzz_1e21_V_per_m2": 7.37, "asymmetry": 0.14, "isotope": "17O", "quadrupole_coupling_size_MHz": 4.56, "highest_NQR_line_MHz": 1.36}}}, "ground_state": {"method": "r²SCAN", "program": "dft", "energy_above_hull_meV_per_atom": 0, "magnetic_order": "ferromagnetic", "kind_of_order_is_decided_in_this_method": false}, "notes_on_the_results": {"notes": ["At Ba1, Ba2, Mg, O1, O2 and O3, a coarser mesh of k-points may change the gradient by up to a quarter, or by 0.04 × 10²¹ V/m² where it is small.", "Where the asymmetry is near 1, Vzz's sign and axis say little.", "The remaining notes are on the crystal's structure and ground state.", "The magnetic order is undecided, since the lowest states are too close to rank with confidence.", "The ground state's Fermi level lies about 0.3 eV below a gap of about 3.7 eV, with 1 hole between them for every 14 atoms. The crystal's carriers and moments are those of holes in its anions' p bands. A functional without exact exchange spreads such holes too far, and so can a hybrid on the same symmetric structure. A real crystal would probably trap them, on single anions or in bonds between two, and not be a magnetic metal."]}, "run_times": {"this_property": ["r²SCAN single point with electric field gradients (14 atoms, 864 k-points, spin-polarised): 49 s on 16 vCPUs (Intel Xeon).", "r²SCAN single point with electric field gradients on a coarser k-mesh as a check (14 atoms, 420 k-points, spin-polarised): 85 s on 4 vCPUs (Intel Xeon).", "Together these used 19 vCPU-minutes."]}}